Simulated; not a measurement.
{"formula": "Ag3Mo2O8", "space_group": "Cmce", "property": "magnetic ground state among collinear orders", "method": {"name": "r²SCAN", "program": "dft", "known_error": "On oxides and halides that come out as metals without a U in our tests, it told rightly whether a magnet has a net moment or is an antiferromagnet in 25 of 44, and gave moments to 32 of 38 that have no magnetic order. Its competing phases and elements may have used any of our builds. Put on one zero, their energies agreed within 0.13 meV per atom in nine of ten, but about one magnetic run in fifty ended in another state."}, "notes": ["The moments are spins alone, and a site's is that within a sphere whose radius is about 0.4 of its atom's shortest bond.", "A label such as Ag1 counts that element's sites, in the structure's order.", "Without a U, r²SCAN can turn an insulating oxide or halide with moments into a metal.", "r²SCAN can give a metal moments that are too large, or that the real one lacks, and can choose the wrong order."], "caution": "Some of these results are doubtful; see the notes after them.", "values": {"magnetic_order": "ferromagnetic", "kind_of_order_is_decided_in_this_method": false, "net_moment_μB_per_formula_unit": 1.0, "magnetisation_T": 0.06, "site_moments_μB": {"Ag1": 0.04, "Ag2": 0.25, "O2": 0.03, "O3": 0.08}, "spin_polarisation_at_fermi_level_percent": -91, "whole_band_gap_of_the_insulating_spin_eV": 2.96, "list_of_orders": [{"order": "parallel spins", "energy_meV_per_magnetic_atom": 0}, {"order": "spins opposed in none of the Ag2–Ag2 pairs at 3.47 Å and half at 5.41 Å", "energy_meV_per_magnetic_atom": 0.9}, {"order": "spins opposed in none of the Ag2–Ag2 pairs at 3.47 Å and all at 5.41 Å", "energy_meV_per_magnetic_atom": 6.2}, {"order": "spins opposed in half of the Ag2–Ag2 pairs at 3.47 Å and 1/4 at 5.41 Å", "energy_meV_per_magnetic_atom": 12.1}]}, "structure": {"cell": {"a": 6.947, "b": 12.777, "c": 8.724}, "sites": [["Ag", "4a", 0, 0, 0], ["Ag", "8e", 0.25, 0.1254, 0.25], ["Mo", "8f", 0, 0.1314, 0.6121], ["O", "8f", 0, 0.0222, 0.7402], ["O", "8f", 0, 0.2508, 0.2183], ["O", "16g", 0.2106, 0.1238, 0.4977]], "relaxed_in": "r²SCAN", "starting_structure": "a calculated one from the Alexandria database"}, "ground_state": {"method": "r²SCAN", "program": "dft", "energy_above_hull_meV_per_atom": 31}, "notes_on_the_results": {"notes": ["By their coarse meshes of k-points, the list's energies can be several meV off.", "The polarisation is averaged over about 0.1 eV, and is negative since it favours the minority spin.", "The magnetic order is undecided, since the lowest states are too close to rank with confidence. One of them has opposed spins and no net moment, and the values are for another.", "This is the lowest state found from 12 collinear starts. The list's distances and energies, per magnetic atom, are from rougher runs with fewer k-points, on the structure relaxed from parallel spins. With the full k-points, and relaxed only where that promised a gain, the best other state lies 0.9 meV per magnetic atom higher. The list leaves out the state without moments, which lies at +27. The atoms that count as magnetic here are 2/3 of the Ag.", "It is a half-metal, with its gap in the majority spin. The polarisation's average reaches an edge of that gap, so the polarisation isn't a half-metal's 100% in the other spin, and the crystal may only be near one."]}}